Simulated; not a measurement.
{"step": "Ni(acac)2* → Ni(CH3C(O)CHC(CH2)O)(acac)* + H*", "abbreviations": {"acac": "acetylacetonate, C5H7O2"}, "face": "Ni(111)", "about": "Part of a network of reactions for the thermal atomic layer deposition of Ni on itself. The slab was cut from the crystal at rev-vdW-DF2's lattice (a = 3.497 Å), and is 6.1 Å thick, with its lowest 50% of atoms held. It's a magnet in rev-vdW-DF2, with up to 0.7 μB on an atom, and the learned potentials that proposed its structures take no spin. In rev-vdW-DF2's tests of this slab with Cl, CO and an adatom, a finer k-mesh than the energies' moved an energy of adsorption by up to 0.01 eV (0.8%), a wider cell (where the site was the same) by 0.007 eV (0.4%), and more held layers by 0.01 eV (0.6%), where the percentages are of those energies' mean size. r²SCAN+rVV10 makes the clean slab a stronger magnet than rev-vdW-DF2 does (0.81 μB an atom against 0.65), and can stand apart on it: counted from CH₄ and H₂, it puts a C atom 0.48 eV higher, against at most 0.13 on the pure metals without spin.", "method": "Plane-wave PAW DFT in our DFT code. rev-vdW-DF2 made the structures and vibrations, from starts that learned potentials proposed, and r²SCAN+rVV10, optB88-vdW and RPBE are single points on those structures. optB88-vdW is close kin to rev-vdW-DF2, so their agreement shows little, and RPBE has no dispersion, so it binds large fragments too weakly. A star marks what is adsorbed. Each fragment is alone in its cell on a clean face, where a film that grows is crowded and rough. Energies are electronic, with no zero-point energy unless they say so. The slab is Ni100, with its lowest 50 atoms held, in a cell of 1.32 nm² by 22.5 Å, with a dipole correction. Its k-mesh is 2×2 shifted for structures and 2×2 shifted for energies, which are extrapolated from a Gaussian smearing of 0.2 eV. Each energy had a search for lower electronic states. rev-vdW-DF2's also tested for a magnet, and the other methods have spin only where it found one. Wavenumbers are with the slab held still, so by the reduced mass the stretch of a bond to one of its atoms is too low, by up to about half where that atom is much the lighter. Reactants and products are each at their lowest found, and apart, from runs that aren't among those timed here. For a metal complex that any cycle doses, a whole silane, H2, O2, O3 and N2O, that is only among the forms in which it lands from the gas. Free molecules and solids were relaxed in rev-vdW-DF2 too, in cells and meshes of their own, and each method has one cutoff for them and the slab. Atoms count as bonded within 1.22 times the sum of their covalent radii plus 0.1 Å, and hollows of different stacking aren't told apart.", "search": "The learned potential PET-MAD began 18 scans and 40 guesses with the bonds half made, and refined the lowest, which it also tried at 24 other places. Another learned potential climbed from 32 copies of the lowest tops. DFT tried 3 of the lowest paths, and a lower one may exist. Moves between sites and conformers are taken to be faster than the step. One calculator jumped between all these structures, which is the likely cause of any warning on its trajectory's energy.", "known_errors": ["Against 15 barriers of small molecules on Ru, Rh, Ir and NiAl, derived from measurements (three are those of functionals that match molecular beams, one of them RPBE), the mean absolute error was 0.41 eV (46% of the mean size) in rev-vdW-DF2, 0.50 (55%) in r²SCAN+rVV10, 0.35 (39%) in optB88-vdW and 0.16 (18%) in RPBE. On average rev-vdW-DF2 put the 7 from the gas 0.56 eV (77%) too low, the 5 splittings on the surface 0.29 eV (31%) too low and the 3 recombinations 0.28 eV (22%) too high. In rev-vdW-DF2, 29 differences between them of over 0.2 eV (0.87 on average) were 58% off, and 86% had the right sign. So rev-vdW-DF2 missed our pass mark (0.2 eV and 25%, with differences under 50% off and 85% right in sign). RPBE met it. Trends between faces are barely tested. No measured case had a halogen, a precursor or a large ligand, or was on Mo or a silicide.", "In all 26 whole reactions that were checked against tabulated enthalpies (of metal halides, carbonyls and RuO₄), all four methods put the way from the gaseous precursor to the film too far uphill, by a mean 1.6 to 1.9 eV a molecule (47% to 57% of the mean size). Their spread doesn't show this error, and how it's shared among the steps is unknown.", "A random 162 steps were searched again on PET-MAD alone, about three times as hard and from another seed. In rev-vdW-DF2 its top was over 0.1 eV lower (about 14% of a typical barrier) in 24, and that much higher in 11. Only 10 of the lower ones were converged saddles that lead to the products, and those were at most 0.5 eV lower.", "As a test of the program alone, VASP made r²SCAN+rVV10 single points on the same structures for 1099 steps of smaller fragments without spin. Its barriers differed from our DFT code's by a mean 0.004 eV (0.6% of their mean size), and by at most 0.03."], "outcome": "The top is a saddle that was converged on DFT's forces, with a negative curvature along its mode. DFT relaxations from its two sides gave the structures before and after it. Those could stop at 0.05 eV/Å, so either may be a shelf and no true minimum.", "top_above_the_reactants_eV": {"rev-vdW-DF2": 0.44, "r²SCAN+rVV10": 0.17, "optB88-vdW": 0.49, "RPBE": 0.43, "range": "0.32 eV, 84% of their mean size (0.32 eV without RPBE)"}, "top_above_the_free_molecule_eV": {"rev-vdW-DF2": -1.73, "r²SCAN+rVV10": -2.76, "optB88-vdW": -1.69, "RPBE": 1.96, "range": "4.72 eV, 232% of their mean size (1.07 eV without RPBE)", "signs": "differ, but only by RPBE's"}, "reaction_energy_eV": {"rev-vdW-DF2": -0.3, "r²SCAN+rVV10": -0.62, "optB88-vdW": -0.28, "RPBE": -0.27, "range": "0.35 eV, 95% of their mean size (0.34 eV without RPBE)", "signs": "agree"}, "rates": {"about": "By transition-state theory, at kT/h over the highest in free energy of the top and the two sides, with no tunnelling, diffusion or count of equivalent paths. Where two fragments meet, a constant is per site, and is to be multiplied by both coverages. The adsorbate's atoms vibrate harmonically on a rigid slab, with imaginary modes and those under 50 cm⁻¹ raised to that, which understates the entropy of what is loosely bound.", "°C": [200, 300, 400], "forward": {"rev-vdW-DF2_zero_point_change_to_the_top_eV": -0.16, "rev-vdW-DF2_prefactor_over_the_top_at_300_°C_per_s": "2.4e+13", "log10_rate_constant_per_s": {"rev-vdW-DF2": [10.3, 10.9, 11.4], "r²SCAN+rVV10": [13.0, 13.1, 13.1], "optB88-vdW": [9.8, 10.5, 11.0], "RPBE": [10.5, 11.1, 11.5], "range": [3.2, 2.6, 2.1], "range_without_RPBE": [3.2, 2.6, 2.1]}}, "backward": {"rev-vdW-DF2_zero_point_change_to_the_top_eV": -0.04, "rev-vdW-DF2_prefactor_over_the_top_at_300_°C_per_s": "1.3e+13", "log10_rate_constant_per_s": {"rev-vdW-DF2": [5.5, 6.9, 7.9], "r²SCAN+rVV10": [4.8, 6.3, 7.3], "optB88-vdW": [5.2, 6.7, 7.7], "RPBE": [6.0, 7.3, 8.2], "range": [1.2, 1.0, 0.9], "range_without_RPBE": [0.7, 0.6, 0.6]}}, "from_the_gas": {"about": "Of an ideal gas that is trapped at every collision, and then either leaves or takes this step, on 15 sites a nm².", "collisions_per_site_and_s_at_10_Pa": [5000.0, 4600.0, 4200.0], "log10_chance_per_collision": {"rev-vdW-DF2": [0.0, 0.0, 0.0], "r²SCAN+rVV10": [0.0, 0.0, 0.0], "optB88-vdW": [0.0, 0.0, 0.0], "RPBE": [-26.4, -23.0, -20.7], "range": [26.4, 23.0, 20.7], "range_without_RPBE": [0.0, 0.0, 0.0]}}}, "in_rev-vdW-DF2": {"apart": {"Ni(acac)2*": "Ni to 2 Ni; C to 1 Ni (×4); O to 1 Ni (×3); C to 2 Ni", "Ni(CH3C(O)CHC(CH2)O)(acac)*": "Ni to 2 Ni; C to 1 Ni (×6); O to 1 Ni (×2); O to 2 Ni", "H*": "H to 3 Ni"}, "along_the_path": {"before": {"eV_against_the_top_on_the_structures_mesh": -0.43, "parting_C25–H27_Å": 1.1, "bonded": "Ni to 2 Ni; C to 1 Ni (×5); O to 1 Ni (×3)"}, "top": {"eV_against_the_top_on_the_structures_mesh": 0.0, "parting_C25–H27_Å": 1.45, "bonded": "Ni to 3 Ni; C to 1 Ni (×6); O to 1 Ni (×2); O to 2 Ni; H to 1 Ni"}, "after": {"eV_against_the_top_on_the_structures_mesh": -0.52, "parting_C25–H27_Å": 2.39, "bonded": "Ni to 2 Ni; C to 1 Ni (×6); O to 1 Ni (×3); H to 3 Ni"}}, "at_the_top": {"bonds_to_the_slab_Å": {"Ni1–Ni(s)": [2.49, 2.54, 2.76], "C6–Ni(s)": [2.1], "O7–Ni(s)": [2.04], "C8–Ni(s)": [2.09], "C10–Ni(s)": [2.0], "O15–Ni(s)": [2.12, 2.12], "C22–Ni(s)": [2.07], "C24–Ni(s)": [2.29], "C25–Ni(s)": [2.11], "H27–Ni(s)": [1.57], "O29–Ni(s)": [2.0]}, "own_bonds_Å": {"C2–C6": 1.51, "Ni1–O7": 1.98, "C6–O7": 1.35, "C6–C8": 1.45, "C8–C10": 1.46, "C10–C11": 1.51, "Ni1–O15": 2.03, "C10–O15": 1.37, "C16–C20": 1.51, "Ni1–O21": 1.92, "C20–O21": 1.27, "C20–C22": 1.44, "C22–C24": 1.45, "C24–C25": 1.47, "Ni1–O29": 1.95, "C24–O29": 1.34}, "bader_charge_e": -1.03, "bader_charges_e": {"Ni1": 0.88, "C2": 0.03, "C6": 0.53, "O7": -1.06, "C8": -0.12, "C10": 0.46, "C11": 0.03, "O15": -1.05, "C16": 0.01, "C20": 0.8, "O21": -1.11, "C22": -0.13, "C24": 0.56, "C25": -0.11, "O29": -1.07}, "work_function_eV": {"clean": 5.34, "with_it": 4.09}, "d_band_centre_of_the_bonded_atoms_when_clean_eV": -1.46, "moment_of_the_cell_μB": {"clean": 64.57, "with_it": 63.43}, "largest_move_of_a_slab_atom_Å": 0.19, "wavenumbers_cm-1": "866i 60 69 89 89 105 121 132 145 154 159 174 186 215 218 223 230 239 247 251 259 270 309 314 323 367 373 390 405 424 456 498 528 539 559 608 631 663 802 805 831 862 873 885 923 945 984 984 992 998 999 1065 1076 1087 1142 1168 1206 1219 1243 1288 1337 1340 1342 1378 1382 1393 1401 1407 1408 1419 1419 1427 1469 1613 2900 2907 2930 2962 2978 2991 2999 3016 3019 3026 3030 3035 3068", "structure_Å": "Ni1 0.00 0.00 2.07; C2 2.40 -3.35 2.89; H3 2.31 -3.05 3.95; H4 3.39 -3.03 2.54; H5 2.33 -4.45 2.82; C6 1.30 -2.68 2.11; O7 1.46 -1.34 2.04; C8 0.03 -3.36 2.01; H9 0.03 -4.37 2.43; C10 -1.30 -2.76 1.96; C11 -2.34 -3.26 2.94; H12 -3.34 -2.91 2.65; H13 -2.34 -4.35 2.99; H14 -2.11 -2.85 3.95; O15 -1.40 -1.42 1.68; C16 1.94 3.52 3.33; H17 1.82 3.52 4.43; H18 1.83 4.55 2.96; H19 2.94 3.14 3.10; C20 0.89 2.61 2.75; O21 1.11 1.36 2.85; C22 -0.31 3.21 2.21; H23 -0.42 4.27 2.45; C24 -1.55 2.48 2.04; C25 -2.85 3.14 2.29; H26 -3.55 2.47 2.79; H27 -3.80 3.53 1.27; H28 -2.76 4.12 2.77; O29 -1.57 1.14 2.00; Ni(s) 1.00 0.97 -0.05; Ni(s) -0.30 -1.16 -0.12; Ni(s) -1.53 0.98 0.00; Ni(s) 0.99 -3.36 0.15; Ni(s) 2.19 -1.17 0.14; Ni(s) -1.50 -3.40 0.08; Ni(s) -2.76 -1.19 0.07; Ni(s) -0.21 3.16 0.14; Ni(s) -2.73 3.13 0.18"}}, "notes": ["Whatever has over nine atoms other than H is in a wider cell than the rest. Each energy is taken against its own cell's clean slab.", "In RPBE the reactant lies above the free molecule at this structure, so that method's rates here mean little."], "doubts": ["Some of these results are doubtful; see the notes after them."], "notes_on_the_results": {"doubts": ["Ni(acac)2* changes the cell's moment by -2.3 μB in rev-vdW-DF2, but by +0.5 in r²SCAN+rVV10, so their magnetic states may differ.", "Ni(CH3C(O)CHC(CH2)O)(acac)* changes the cell's moment by -1.1 μB in rev-vdW-DF2, but by +1.0 in r²SCAN+rVV10, so their magnetic states may differ."]}, "run_times": ["a search for a fragment's poses with the learned potential PET-MAD (129 atoms): 4,428 s on 16 vCPUs (Intel Xeon).", "a search for a step's saddles with the learned potential PET-MAD (129 atoms): 2,343 s on 16 vCPUs (Intel Xeon).", "rev-vdW-DF2 search for a saddle and its ends in our DFT code, with the learned potential PET-MAD choosing the steps (129 atoms): 17,475 s on 16 vCPUs (Intel Xeon).", "rev-vdW-DF2 relaxation of a slab in our DFT code (100 atoms): 535 s on 16 vCPUs (Intel Xeon).", "rev-vdW-DF2 single point on a slab in our DFT code, with a search for lower electronic states, 3 runs (100 to 129 atoms): 277 to 387 s each on 16 vCPUs (AMD EPYC, Intel Xeon).", "r²SCAN+rVV10 single point on a slab in our DFT code, with a search for lower electronic states, 2 runs (100 to 129 atoms): 543 to 1,065 s each on 16 vCPUs (AMD EPYC).", "optB88-vdW single point on a slab in our DFT code, with a search for lower electronic states, 2 runs (100 to 129 atoms): 272 to 423 s each on 16 vCPUs (AMD EPYC).", "RPBE single point on a slab in our DFT code, with a search for lower electronic states, 2 runs (100 to 129 atoms): 218 to 229 s each on 16 vCPUs (AMD EPYC).", "searches for saddles and their ends with a learned potential, and not DFT (129 atoms): 31 s on one shared H100.", "rev-vdW-DF2 force constants of an adsorbate by finite differences in our DFT code, 5 runs (129 atoms): 1,979 to 2,939 s each on 16 vCPUs (AMD EPYC, Intel Xeon)."]}